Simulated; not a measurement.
{"subject": "Segregation of Zn to the coincidence interface of Cu(111) with Ti-terminated TiN(111)", "series": ["Guests at the coincidence interface of Cu(111) with Ti-terminated TiN(111), in which the guest changes", "Zn at the interfaces of Cu (fcc), in which the other material or the faces that meet changes"], "method": "Plane-wave PAW r²SCAN, at a cutoff of 510 eV, with no spin–orbit coupling, zero-point energy or entropy. The periodic cell has 147 sites and one guest for every 0.66 nm² of the interface, 8.8 Å from its images. Its size is fixed, and its second interface, whose atoms are held, is 14.7 Å away across the Cu. The learned potential PET-MAD proposed forms at the interface from 19 starts. r²SCAN relaxed 6 of those forms, mostly the likeliest to be lowest. The perfect crystal, in a cell of 108 sites, was searched likewise. The starts had the guest both on sites and in holes, and an atom that it replaces goes to the perfect crystal. A guest beside a vacancy wasn't tried, and a large one may lie lower there. Nor was it tried on the sites of the TiN or inside that, where it may lie lower. Relaxations ran to 0.015 eV/Å, looser than the program's default, on 6 k-points with a Gaussian smearing of 0.25 eV. Each energy is a single point on 35 k-points, at a smearing of 0.15 eV, with a search for lower electronic states, extrapolated to no smearing. In those the program solves a few k-points and interpolates to the rest, which isn't its default, and the search's trials take a coarser mesh. The other cells' meshes are about as dense. The other methods are such single points on r²SCAN's lowest structures, scaled to their own volume of Cu: PBEsol (480 eV, lengths × 0.9964) and RPBE (480 eV, lengths × 1.0269). Neighbours are an element's atoms up to 1.25 times as far as its nearest. A Bader charge is left out where the program warned that the basins are ill-defined. A segregation energy is a form's energy less that of the guest's lowest form in the perfect crystal, so a negative one means that the interface binds it. Whether the guest would dissolve or precipitate isn't tested.", "known_errors": "In our tests on 6 cases at interfaces, twice the area moved the lowest segregation energy by 0.04 eV on average (8% of the mean size, and at most 0.11 eV), and the change in the work of separation by 0.07 eV on average (8% of the mean size, and at most 0.18 eV). Harder searches on other potentials found a form over 0.05 eV lower, in the bulk or at the interface, in none of 20 random cases, and on the faces in 4 of 20. None of those tests had a compound wire or SiO2. ", "lab_check": "Too few measurements could be compared to pass or fail our segregation energies at interfaces. Against the only one, a loosely measured enthalpy at Al's interface with Al₂O₃, r²SCAN bound the guest too weakly, by 57% of the measured size.", "clean_interface": {"method": "r²SCAN", "surface_cells_of_wire_and_partner": [4, 3], "angle_between_their_shortest_lattice_vectors_deg": 30.0, "wire_strain_percent": 0, "partner_principal_strains_percent": [-2.4, -2.4], "wire_thickness_A": 14.7, "partner_thickness_A": 9.6, "wire_atoms_in_a_full_layer": 12, "wire_atoms_added_at_the_interface": 0, "wires_outer_layers": [{"atoms": 12, "spacing_from_the_partners_first_layer_A": 2.27}], "pairs_across_the_interface": {"Cu-N": {"shortest_A": 3.52}, "Cu-Ti": {"shortest_A": 2.5, "within_3.5_A": {"pairs_per_nm2": 54.2, "mean_A": 2.87}}}, "work_of_separation_J_m2": 3.65, "work_of_parting_one_layer_within_the_wire_J_m2": 3.0, "found_by": "learned potentials' searches over translations and the number of the wire's atoms, with the lowest forms relaxed in r²SCAN. The orientation and termination were chosen, and the interface was kept sharp."}, "in_the_perfect_crystal": [{"form": "in place of Cu", "r²SCAN": {"site_without_the_guest": {"neighbours": "12 Cu at a mean 2.53 Å", "Voronoi_volume_A3": 11.4}, "guest_to_neighbours_A": {"Cu": [2.54, 2.54, 2.54, 2.54, 2.54, 2.54, 2.54, 2.54, 2.54, 2.54, 2.54, 2.54]}, "guest_Voronoi_volume_A3": 11.6, "largest_move_of_the_host_A": 0.02, "guest_Bader_charge_e": 0.24, "guest_Hirshfeld_moment_muB": 0.0}, "PBEsol": {"guest_Hirshfeld_moment_muB": 0.0}, "RPBE": {"guest_Hirshfeld_moment_muB": 0.0}}], "at_the_interface": [{"form": "in place of Cu, 1.1 Å from the plane", "such_places_per_nm2": 4.52, "r²SCAN": {"site_without_the_guest": {"neighbours": "9 Cu at a mean 2.55 Å and 3 Ti at a mean 2.75 Å", "Voronoi_volume_A3": 12.3}, "guest_to_neighbours_A": {"Cu": [2.41, 2.41, 2.41, 2.59, 2.59, 2.6, 2.67, 2.67, 2.67], "Ti": [2.79, 2.79, 2.79]}, "guest_Voronoi_volume_A3": 12.5, "largest_move_of_the_host_A": 0.02, "guest_Hirshfeld_moment_muB": 0.0, "segregation_energy_eV": -0.08}, "PBEsol": {"guest_Hirshfeld_moment_muB": 0.0}, "RPBE": {"guest_Hirshfeld_moment_muB": 0.0}}, {"form": "in place of Cu, 3.2 Å from the plane", "such_places_per_nm2": 13.55, "r²SCAN": {"site_without_the_guest": {"neighbours": "12 Cu at a mean 2.54 Å", "Voronoi_volume_A3": 11.5}, "guest_to_neighbours_A": {"Cu": [2.5, 2.51, 2.53, 2.53, 2.53, 2.55, 2.55, 2.56, 2.57, 2.57, 2.6, 2.61]}, "guest_Voronoi_volume_A3": 11.7, "largest_move_of_the_host_A": 0.04, "guest_Bader_charge_e": 0.23, "guest_Hirshfeld_moment_muB": 0.0, "segregation_energy_eV": -0.02}}, {"form": "in place of Cu, 3.2 Å from the plane (the tightest site)", "such_places_per_nm2": 4.52, "r²SCAN": {"site_without_the_guest": {"neighbours": "12 Cu at a mean 2.53 Å", "Voronoi_volume_A3": 11.4}, "guest_to_neighbours_A": {"Cu": [2.51, 2.51, 2.51, 2.55, 2.55, 2.55, 2.55, 2.55, 2.55, 2.57, 2.57, 2.57]}, "guest_Voronoi_volume_A3": 11.6, "largest_move_of_the_host_A": 0.04, "guest_Bader_charge_e": 0.23, "guest_Hirshfeld_moment_muB": 0.0, "segregation_energy_eV": 0.0}}, {"form": "in place of Cu, 1.2 Å from the plane (the roomiest site)", "such_places_per_nm2": 13.55, "r²SCAN": {"site_without_the_guest": {"neighbours": "9 Cu at a mean 2.54 Å and 2 Ti at a mean 2.81 Å", "Voronoi_volume_A3": 12.5}, "guest_to_neighbours_A": {"Cu": [2.4, 2.48, 2.52, 2.53, 2.55, 2.58, 2.59, 2.6, 2.67], "Ti": [2.59, 3.08, 3.08]}, "guest_Voronoi_volume_A3": 12.7, "largest_move_of_the_host_A": 0.14, "guest_Bader_charge_e": -0.09, "guest_Hirshfeld_moment_muB": 0.0, "segregation_energy_eV": 0.02}}, {"form": "interstitial, 1.1 Å from the plane", "such_places_per_nm2": 4.52, "r²SCAN": {"nearest_site_of_the_clean_cell_A": 1.47, "guest_to_neighbours_A": {"Cu": [2.32, 2.32, 2.32, 2.59, 2.59, 2.6, 2.6, 2.6, 2.6], "Ti": [2.8, 2.8, 2.81]}, "guest_Voronoi_volume_A3": 11.9, "largest_move_of_the_host_A": 0.9, "guest_Hirshfeld_moment_muB": 0.0, "segregation_energy_eV": 0.98}}, {"form": "interstitial, 1.0 Å from the plane", "such_places_per_nm2": 4.52, "r²SCAN": {"nearest_site_of_the_clean_cell_A": 1.47, "guest_to_neighbours_A": {"Cu": [2.35, 2.35, 2.35, 2.37, 2.56, 2.56, 2.56], "Ti": [2.72, 2.72, 2.72]}, "guest_Voronoi_volume_A3": 12.1, "largest_move_of_the_host_A": 0.93, "guest_Bader_charge_e": -0.2, "guest_Hirshfeld_moment_muB": 0.0, "segregation_energy_eV": 1.0}}], "lowest_form": {"segregation_energy_eV": {"r²SCAN": -0.08, "PBEsol": -0.07, "RPBE": -0.07}, "agreement": "The methods agree on the sign. In r²SCAN, PBEsol and RPBE the interface binds the guest. They span 0.01 eV, or 12% of the largest."}, "cohesion": {"method": "The cell is parted between its two materials by 13 Å of vacuum, with a dipole correction, and relaxed. The change in the work of separation is the guest's energy on the faces less that in its lowest form at the interface (Rice and Wang's measure), so a positive one strengthens it and a negative one embrittles it. This is ideal brittle parting, with no plasticity, and it matters only as far as the guest gathers there. r²SCAN relaxed 3 of the potential's forms on the faces. The two materials stay joined at the cell's second interface.", "lab_check": "This sort missed its lab check, of the sign of a guest's effect on adhesion. With the guest in the lowest form that counted on either face, r²SCAN (in some cases r²SCAN+rVV10) had the right sign in 12 of 13 cases where it lowers a measured adhesion, and in 6 of 11 where it raises one (3 of 11 before we found values on oxides' faces unsound, and stopped counting them). With the guest kept on the wire's face those were 9 of 13 and 9 of 11. Most of the measurements are loose, and a bare face can be far more reactive than a real one.", "doubts": ["Some of these results are doubtful; see the notes after them."], "with_the_guest_on_the_face_of_the_wire": {"form": "in place of Cu, 0.2 Å beyond the outermost plane of the face of Cu", "r²SCAN": {"site_without_the_guest": {"neighbours": "9 Cu at a mean 2.52 Å"}, "guest_to_neighbours_A": {"Cu": [2.54, 2.54, 2.54, 2.54, 2.54, 2.54, 2.63, 2.63, 2.63]}, "largest_move_of_the_host_A": 0.03, "guest_Bader_charge_e": 0.19, "guest_Hirshfeld_moment_muB": 0.0, "change_in_work_function_eV": 0.0, "segregation_energy_eV": -0.25}, "PBEsol": {"guest_Hirshfeld_moment_muB": 0.0}, "RPBE": {"guest_Hirshfeld_moment_muB": 0.0}, "change_in_work_of_separation_eV_per_guest": {"r²SCAN": -0.17, "PBEsol": -0.18, "RPBE": -0.13}, "at_this_coverage": {"r²SCAN": {"J_m2": -0.04, "percent_of_the_clean_work": -1.1}}, "agreement": "The methods agree on the sign. In r²SCAN, PBEsol and RPBE it lowers the work of separation of the interface. They span 0.05 eV, or 28% of the largest."}, "with_the_guest_on_the_face_of_the_other_material": {"form": "added, 2.0 Å beyond the outermost plane of the face of TiN", "r²SCAN": {"guest_to_neighbours_A": {"Ti": [2.64, 2.64, 2.64], "N": [3.58, 3.58, 3.58]}, "largest_move_of_the_host_A": 0.02, "guest_Bader_charge_e": -0.57, "guest_Hirshfeld_moment_muB": 0.08, "change_in_work_function_eV": -0.4, "segregation_energy_eV": 0.1}, "PBEsol": {"guest_Hirshfeld_moment_muB": 0.02}, "RPBE": {"guest_Hirshfeld_moment_muB": 0.01}, "change_in_work_of_separation_eV_per_guest": {"r²SCAN": 0.17, "PBEsol": 0.12, "RPBE": -0.09}, "at_this_coverage": {"r²SCAN": {"J_m2": 0.04, "percent_of_the_clean_work": 1.1}}, "agreement": "The methods disagree on the sign. In RPBE it lowers the work of this parting, which isn't the easiest. In r²SCAN and PBEsol it raises the work of this parting, which isn't the easiest. They span 0.26 eV, or 153% of the largest."}, "notes_on_the_results": {"doubts": ["In r²SCAN, PBEsol and RPBE, on the faces, the cell without the guest is magnetic, and the guest can change its moments.", "The clean Cu parts more easily within itself, so this isn't where the joint would break, and its own atoms may also gain by staying on the other face."]}}, "structure": {"about": "The lowest form at the interface, relaxed in r²SCAN, in Å, from the guest outwards. The interface is normal to z.", "cell": [[7.585, 4.379, 0.0], [-7.585, 4.379, 0.0], [0.0, 0.0, 24.258]], "atoms": "Zn 0.00 0.00 0.00; Cu -2.41 0.00 -0.06; Cu 1.21 2.09 -0.06; Cu 1.21 -2.09 -0.06; Cu -0.03 -1.46 -2.14; Cu 1.28 0.70 -2.14; Cu -1.25 0.76 -2.14; Cu 2.67 -0.01 -0.06; Cu -1.33 2.31 -0.06; Cu -1.34 -2.31 -0.06; Ti 1.65 0.00 2.24; Ti -0.83 -1.43 2.24; Ti -0.83 1.44 2.24; Cu 2.53 -1.46 -2.14; Cu 0.00 2.92 -2.14; Cu -2.53 -1.46 -2.14; N 0.84 -1.47 3.39; N 0.84 1.47 3.39; N -1.70 0.00 3.39; Ti 1.70 -2.95 2.23; Ti 1.70 2.95 2.23; Ti -3.41 0.00 2.23; Cu -3.85 -2.07 -0.06; Cu -3.86 2.08 -0.06; Cu 1.28 -3.63 -2.13; Cu 2.50 2.93 -2.13; Cu -3.79 0.70 -2.13; Cu 3.82 0.75 -2.13; Cu 1.26 -0.73 -4.20; Cu -1.27 -0.72 -4.20; Cu 0.00 1.46 -4.20; Ti 0.00 0.00 4.62; N 3.36 0.00 3.39; N -1.68 -2.91 3.39; N -1.69 2.91 3.39; Ti 4.23 -1.43 2.23; Ti 4.23 1.43 2.23; Cu 5.06 0.00 0.03; Cu -5.06 0.00 0.03; Cu 2.53 1.46 -4.19; Cu 0.00 -2.92 -4.19; Cu -2.53 1.46 -4.19; Ti 2.53 -1.46 4.61; Ti 0.00 -2.92 4.61; Ti 2.53 1.46 4.61; Ti -2.53 -1.46 4.61; Ti 0.00 2.92 4.61; Ti -2.53 1.46 4.61; N -4.21 -1.47 3.39; N -4.21 1.47 3.39; Cu 5.02 -1.45 -2.13; Cu 3.79 -0.72 -4.19; Cu -2.52 -2.92 -4.19; Cu -1.27 3.64 -4.19; Cu 2.53 -2.92 -4.20; Cu -3.80 -0.73 -4.20; N 1.68 0.00 5.88; N -0.85 -1.46 5.88; N -0.85 1.46 5.88; Cu 0.00 0.00 -6.26; Cu 6.33 0.70 -2.13; Cu 2.52 0.00 -6.26; Cu 1.26 -2.19 -6.26; Cu -1.27 -2.19 -6.26; Cu 1.26 2.19 -6.26; Cu -1.27 2.19 -6.26; Cu -2.53 0.00 -6.26; N 1.68 -2.92 5.88; N 1.68 2.92 5.88; N -3.38 0.00 5.88; Ti 5.05 0.00 4.62; Ti -5.06 0.00 4.62; Ti 6.71 0.00 2.23; Ti 0.84 -1.46 7.15; Ti 0.84 1.47 7.15; Ti -1.70 0.00 7.15; N 4.21 -1.46 5.88; N 4.21 1.46 5.88; Cu -7.46 0.00 -0.06; N -6.76 0.00 3.39; Cu -6.32 -0.73 -4.20; Cu 3.79 -2.19 -6.26; Cu -3.79 -2.19 -6.26; Ti 3.36 0.00 7.15; Ti -1.69 -2.91 7.15; Ti -1.69 2.92 7.15; Cu 5.05 0.00 -6.25; Cu -5.06 0.00 -6.26; N -0.01 0.00 8.35; Ti -4.22 -1.46 7.15; Ti -4.22 1.47 7.15; Cu 1.26 0.74 -8.32; Cu 0.00 -1.46 -8.32; Cu -1.27 0.73 -8.32; Cu 2.52 -1.46 -8.32; Cu -0.01 2.92 -8.32; Cu -2.53 -1.46 -8.32; N 2.52 -1.46 8.39; N -0.01 -2.92 8.39; N 2.52 1.46 8.39; N -2.53 -1.46 8.39; N -0.01 2.92 8.39; N -2.53 1.46 8.39; N 6.74 0.00 5.88; Cu 3.78 0.73 -8.31; Cu -1.27 -3.64 -8.31; Cu 1.25 -3.65 -8.32; Cu -3.80 0.74 -8.32; Ti 1.65 0.00 9.53; Ti -0.83 -1.43 9.53; Ti -0.83 1.44 9.53; N 5.05 0.00 8.35; N -5.06 0.00 8.35; Cu 7.58 0.00 -6.25; Ti -6.75 0.00 7.15; Cu 5.06 -1.46 -8.32; Cu -5.06 -1.46 -8.32; Ti 1.70 -2.94 9.53; Ti 1.70 2.95 9.53; Ti -3.41 0.00 9.53; Cu 1.27 -0.70 -10.38; Cu -0.03 1.45 -10.38; Cu -1.25 -0.75 -10.38; Ti 4.22 -1.43 9.53; Ti 4.22 1.44 9.53; Cu -0.01 -2.92 -10.38; Cu 2.52 1.46 -10.37; Cu -2.53 1.46 -10.38; Cu 2.49 -2.92 -10.38; Cu 1.28 3.63 -10.38; Cu -3.79 -0.70 -10.38; Cu 3.81 -0.75 -10.38; Cu 5.02 1.45 -10.38; Ti 6.71 0.00 9.53; Cu -0.01 0.00 11.74; Cu 1.19 -2.07 11.81; Cu 1.19 2.07 11.81; Cu -2.40 0.01 11.81; Cu 2.66 0.01 11.81; Cu -1.33 -2.30 11.81; Cu -1.34 2.31 11.81; Cu 6.32 -0.70 -10.38; Cu -3.86 2.07 11.81; Cu -3.87 -2.07 11.81; Cu 5.05 0.00 11.74; Cu -5.06 0.00 11.74; Cu -7.46 0.01 11.81"}, "run_times": ["relaxations with the learned potential PET-MAD, which propose the guest's sites, 3 runs (108 to 147 atoms): 167 to 293 s each on 16 vCPUs (AMD EPYC, Intel Xeon).", "r²SCAN relaxation, 14 runs (108 to 148 atoms): 95 to 1,236 s each on 8 vCPUs (AMD EPYC, Intel Xeon).", "r²SCAN single point, with a search for lower electronic states, in the DFT code, 11 runs (108 to 148 atoms): 36 to 219 s each on one H200.", "PBEsol stresses of the perfect crystal, for its lattice, in the DFT code (1 atoms): 4 s on 16 vCPUs (AMD EPYC).", "PBEsol single point, with a search for lower electronic states, in the DFT code, 6 runs (108 to 147 atoms): 22 to 71 s each on one H200.", "RPBE stresses of the perfect crystal, for its lattice, in the DFT code (1 atoms): 5 s on 16 vCPUs (AMD EPYC).", "RPBE single point, with a search for lower electronic states, in the DFT code, 5 runs (108 to 147 atoms): 23 to 88 s each on one H200.", "RPBE single point, with a search for lower electronic states, in the DFT code (108 atoms): 30 s on one H100.", "r²SCAN relaxation (147 atoms): 54 s on one H100.", "r²SCAN relaxation, 2 runs (147 atoms): 30 to 31 s each on one H200.", "r²SCAN relaxation, in which at least one calculation stopped for want of memory, 2 runs: 698 to 1,358 s each on 16 vCPUs (AMD EPYC, Intel Xeon).", "r²SCAN relaxation, 2 runs (148 atoms): 811 to 1,174 s each on 32 vCPUs (AMD EPYC 9755, Intel Xeon).", "r²SCAN single point, with a search for lower electronic states, in the DFT code (148 atoms): 3,359 s on 32 vCPUs (AMD EPYC).", "PBEsol single point, with a search for lower electronic states, in the DFT code (148 atoms): 1,964 s on 32 vCPUs (Intel Xeon).", "RPBE single point, with a search for lower electronic states, in the DFT code (148 atoms): 2,917 s on 32 vCPUs (AMD EPYC 9755)."]}